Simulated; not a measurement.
{"formula": "CdZn4Te4Se", "space_group": "Imm2", "property": "point defect", "of": {"defect": "Se vacancy"}, "method": {"name": "HSE06 supercell at one k-point, with the atoms held where r²SCAN+rVV10 left them after a search in PBEsol, and corrected for its size", "program": "VASP 6.6.1, with our DFT code for the band gap and the permittivities, and pydefect 0.10.1 for the correction", "known_error": "Seven anion vacancies' levels were 0.5 eV from measured ones on average."}, "notes": ["Charges from +2 to −4 were calculated, in a supercell of 50 atoms whose images lie 10.5 Å apart. There, at one mean-value k-point, away from Γ, VASP relaxed 19 defect structures with PBEsol, and then, with r²SCAN+rVV10, the best at each charge that the defect held. A relaxation stops, often at its first step in the second functional, once it is predicted to gain under 4 meV more in the first or 8 meV in the second, and that gain is counted. One that runs out of steps may have up to 50 meV left. The size correction (after Kumagai and Oba) uses a static permittivity of 10.3.", "Only the nearest neighbours are listed, so longer bonds may be left out.", "The remaining notes are on the crystal's structure and ground state.", "The gap in r²SCAN+rVV10 is typically 20 to 30% too narrow, by our tests.", "With spin–orbit coupling a gap in r²SCAN+rVV10 is usually too narrow, so it needn't be nearer the real one than the gap without."], "caution": "Some of these results are doubtful; see the notes after them.", "values": {"host_band_gap_eV": 2.03, "stable_charges": [2, 0, -2], "further_charges_may_be_stable": true, "transition_levels": [{"charges": "+2/0", "above_valence_band_eV": 0.65, "below_conduction_band_eV": 1.38}, {"charges": "0/-2", "above_valence_band_eV": 1.79, "below_conduction_band_eV": 0.24}]}, "structure": {"cell": {"a": 4.304, "b": 21.417, "c": 6.097}, "sites": [["Cd", "2a", 0, 0, 0], ["Zn", "4d", 0, 0.2029, 0.0334], ["Zn", "4d", 0, 0.4032, 0.0313], ["Te", "4d", 0, 0.1029, 0.2845], ["Te", "4d", 0, 0.3027, 0.2844], ["Se", "2b", 0, 0.5, 0.2459]], "relaxed_in": "r²SCAN+rVV10", "starting_structure": "a calculated one, made by putting other elements into a structure from the Materials Project or the Crystallography Open Database and relaxing it with the learned potential PET-OMat"}, "ground_state": {"method": "r²SCAN+rVV10", "program": "our DFT code", "energy_above_hull_meV_per_atom": 13, "magnetic_order": "none"}, "notes_on_the_results": {"notes": ["VASP then ran HSE06 on five of the defect's structures and on the perfect cell, with the atoms held. Those are the states that were stable in r²SCAN or might become so, and the hybrid hasn't tested any other charge. The valence-band top is the perfect cell's highest level, moved by r²SCAN's step from its k-point to the true top, and the gap of 2.0 eV is HSE06's by our DFT code. These values leave out spin–orbit coupling, which narrows the ground state's gap by 0.23 eV.", "As the Fermi level rises through the gap, the defect's charge goes from +2 to 0, then −2. (+2/0) lies 0.65 eV above the valence-band top and 1.38 eV below the conduction-band bottom. It takes more than one electron at once (negative U), and there the charge +1 lies 0.49 eV higher. (0/−2) lies 1.79 eV above the valence-band top and 0.24 eV below the conduction-band bottom. It takes more than one electron at once, but there the charge −1 lies 0.03 eV higher, so near that a negative U isn't shown.", "Counting from the valence-band top, the study from r²SCAN+rVV10's energies, in the same gap, has (+2/0) at 0.46 eV; (0/−1) at 1.63 eV; (−1/−2) at 1.65 eV.", "At a charge of +2, its 2 nearest Zn (at first 2.45 Å away) move about 0.65 Å outwards, and its 2 nearest Cd (at first 2.65 Å away) move about 0.65 Å outwards. At a charge of 0, its 2 nearest Zn (at first 2.45 Å away) move by up to 0.5 Å outwards and 0.4 Å inwards, and its 2 nearest Cd (at first 2.65 Å away) move about 0.75 Å inwards. At a charge of −2, one Cd atom nearby moves 1.0 Å towards the site, and then has 1 Zn at 2.60 Å, 1 Se at 2.84 Å, 1 Te at 3.02 Å and 1 Cd at 3.26 Å, while one other Cd atom moves 1.0 Å towards the site.", "That near the conduction-band bottom, and at so high a charge, (0/−2) may not lie in the gap at all, given the error of the correction for the cell's size."]}, "run_times": {"this_property": ["Our DFT code, r²SCAN single point, 2 runs (10 atoms): 8 s (36 k-points) and 19 s (200 k-points) on 4 vCPUs (AMD EPYC 9R45).", "Our DFT code, r²SCAN single point with band energies, 2 runs (10 atoms, 36 k-points): 14 s (bands at 4 k-points) and 42 s (bands at 60 k-points) on 4 vCPUs (Intel Xeon).", "Our DFT code, HSE06 single point (10 atoms, 48 k-points): 87 s on 16 vCPUs (AMD EPYC).", "Our DFT code, r²SCAN single point with band energies (10 atoms, 100 k-points, bands at 4 k-points): 13 s on 4 vCPUs (AMD EPYC).", "Our DFT code, r²SCAN DFPT Γ-point phonons, permittivity and Born charges with their ground state (10 atoms, 64 k-points, 432-point k-mesh for the density and further k-points of its own for the field's response): 2.0 min on 16 vCPUs (AMD EPYC).", "pydefect, finite-size charge corrections, 26 runs: 2 to 3 s each on 4 vCPUs, summing to 63 s.", "Its runs, timed or not, include those on the perfect crystal, and the semilocal search for the defect's structures."]}}